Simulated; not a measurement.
{"material": "amorphous SiO₂/largely crystalline HfO₂ with an oxide layer of 75% Th and 25% Ba", "family": "dipole layers between amorphous silica and largely crystalline hafnia", "design": {"dopant": "Th", "codopant": "Ba", "share": 25}, "added_cations_1e14_per_cm2": {"Ba": 1.81, "Th": 5.44}, "method": "Learned potentials made this structure. NEP89 quenched the two films, and PET-MAD relaxed them, and then, with every mass set to 25 u, melted the middle of the stack at 5000 K, held it at 3200 K for 4.5 ps, cooled it to 1400 K in 9 ps and then to 100 K, and relaxed it. r²SCAN at 500 eV (PAW, Γ point, dipole correction) then relaxed it for up to 12 steps, towards 0.12 eV/Å. Atoms tagged 0 stayed where the potentials put them, and those tagged 2 moved as one body. The undoped stacks' and crystalline oxides' values were calculated beforehand in the DFT code, with the same PAW files. A threshold shift is the vacuum step of a blank, which is the same stack with a layer of HfO₂, less this stack's.", "check_against_measurements": "This method missed its check: for six elements, differences between mean shifts were 0.32 V off, where 0.25 was allowed and predicting no change gives 0.44. That supports a large change's direction, and not its size. The other quantities are unchecked. No measured shift was compared for Ba. No measured shift was compared for Th.", "limits": "There is no silicon channel, gate metal or fixed charge, and the layer was put at the interface by hand. The potentials have no explicit long-range electrostatics. PET-MAD's energies favour large dipoles more than r²SCAN's do, so it probably exaggerates differences between layers. The slab's free faces can set its gap. The melt's height is fixed by an assumed volume for each oxide, which the added thickness mostly repeats.", "note": "This is one small glass. Its step scatters from glass to glass by 0.6 to 1.2 V, depending on the layer, so only the mean of many is a prediction. A state's shares are as the DFT code divides it among the atoms, and another division would give other shares.", "zero_of_the_shifts": "The blank only adds HfO₂ to HfO₂, which should shift nothing, yet its vacuum step lies 0.26 ± 0.05 V from that of the stack with no layer, for an unknown cause. So the zero of these shifts is unsure by about that much, and those from the blank were mostly more negative than the measured ones.", "threshold_shift_of_all_cells_V": {"mean": -0.793, "standard_error": 0.072, "cells": 128, "mean_from_the_stack_with_no_layer": -0.529}, "r2SCAN": {"vacuum_step_hafnia_less_silica_eV": -1.414, "slab_gap_eV": 3.785, "highest_filled_state_shares": {"O": 0.96, "Si": 0.04, "Hf": 0.0, "Ba": 0.0, "Th": 0.0}, "lowest_empty_state_shares": {"O": 0.38, "Si": 0.0, "Hf": 0.5, "Ba": 0.0, "Th": 0.11}, "threshold_shift_V": 0.026, "largest_force_left_eV_per_angstrom": 0.111, "dopants": {"Ba": {"effective_coordination_number": 5.78, "oxygen_bond_angstrom": 2.691, "share_of_its_oxygens_on_Si": 0.62, "share_of_its_oxygens_on_Hf": 0.46}, "Th": {"effective_coordination_number": 5.99, "oxygen_bond_angstrom": 2.37, "share_of_its_oxygens_on_Si": 0.3, "share_of_its_oxygens_on_Hf": 0.7}}, "Si_O_Si_bridges": 44, "oxygens_on_one_Si": 9, "O_O_bonds": 0}, "structure_from_the_learned_potentials": {"cell_angstrom": [10.5, 10.5, 30.0], "elements": "O O O Si O O Si Si O O O O O O Si O O Si Si O O O Si O O Si Si Si Si O O O Si Si O O O O O O O O O Si O Si O O O O O O Si Si Si O Si O Si O Si O O Si O Si Si O O O O O O O Hf O O O Hf O O O Hf O O O O Hf Hf Hf O Hf Hf Hf O Hf Hf O Hf O Hf Hf O O O Hf Hf O O O O O Hf O O O Hf O O O Hf Hf O Hf O Hf Hf O O O O O O O O O Hf O O O O O O O Ba Th Th Th O O O Ba Th Th O Th O O O O O O O O O O", "tags": "0010101110110011100001100000111101010111100011001100110001111111000011002121222112111212221121211121112122122111121222122221211111122211222212121111111111111111111111", "positions_angstrom": [[1.993, 1.491, 9.026], [4.124, 2.274, 7.629], [0.909, 8.361, 10.139], [9.264, 4.665, 6.104], [8.723, 8.904, 10.25], [5.684, 2.677, 5.597], [4.837, 10.191, 9.71], [4.354, 2.53, 11.067], [7.984, 0.585, 10.558], [8.797, 4.752, 7.659], [4.713, 8.111, 12.59], [0.908, 5.731, 9.789], [2.145, 7.383, 8.089], [10.11, 0.345, 8.781], [6.467, 4.701, 11.02], [7.55, 0.931, 15.094], [3.463, 3.371, 9.988], [0.971, 0.713, 8.018], [4.201, 2.12, 6.023], [4.209, 0.537, 5.661], [8.827, 8.846, 6.114], [3.588, 2.246, 12.48], [8.724, 10.276, 9.358], [0.707, 1.694, 6.736], [6.186, 9.282, 6.094], [2.077, 8.446, 6.856], [9.853, 7.606, 6.424], [4.667, 9.713, 6.482], [3.139, 1.301, 13.724], [7.405, 8.006, 12.049], [7.903, 4.649, 11.81], [6.714, 4.677, 9.408], [0.854, 7.152, 9.054], [9.07, 3.544, 11.415], [7.365, 2.613, 7.728], [5.626, 3.419, 11.487], [4.688, 10.034, 8.07], [3.568, 9.571, 10.576], [0.283, 6.783, 12.09], [2.228, 8.326, 12.451], [1.556, 1.377, 14.053], [10.065, 7.369, 8.05], [2.804, 2.816, 5.45], [7.881, 3.848, 8.646], [6.059, 9.395, 10.395], [7.484, 9.549, 11.253], [1.689, 9.894, 7.461], [1.978, 3.761, 7.727], [10.484, 4.243, 11.731], [5.695, 6.032, 11.468], [3.549, 8.567, 6.181], [7.71, 10.076, 8.117], [3.575, 9.153, 12.132], [1.018, 5.423, 11.387], [2.926, 2.761, 8.596], [8.186, 3.61, 5.431], [1.425, 3.113, 6.342], [6.339, 6.714, 13.965], [7.293, 9.977, 14.403], [8.702, 9.233, 14.696], [6.07, 7.248, 12.466], [9.076, 2.304, 12.419], [4.854, 1.233, 10.235], [0.755, 8.324, 11.734], [9.304, 6.249, 5.688], [7.235, 2.443, 6.106], [7.643, 9.903, 6.507], [7.726, 0.898, 5.815], [8.845, 3.261, 9.833], [2.42, 5.197, 12.03], [0.268, 4.088, 5.771], [0.856, 7.983, 5.873], [8.26, 4.788, 24.516], [3.724, 7.992, 20.455], [1.716, 3.035, 24.14], [7.358, 3.592, 16.576], [8.258, 1.289, 24.512], [0.244, 10.036, 22.755], [9.63, 8.286, 23.041], [9.512, 4.604, 20.948], [5.996, 9.24, 15.095], [0.242, 3.038, 22.753], [2.974, 10.236, 20.428], [3.479, 2.606, 18.379], [2.647, 4.198, 16.202], [2.967, 10.043, 22.557], [7.872, 6.534, 16.251], [1.716, 10.036, 24.142], [1.716, 6.535, 24.136], [6.967, 6.536, 24.144], [10.075, 1.853, 15.757], [10.489, 3.128, 19.939], [4.382, 8.288, 23.038], [9.937, 10.38, 19.888], [3.01, 8.288, 24.508], [5.996, 1.007, 19.507], [5.062, 7.306, 18.899], [1.716, 4.303, 20.482], [6.963, 3.036, 24.141], [1.493, 7.263, 16.319], [1.095, 8.573, 17.764], [8.617, 5.026, 17.281], [0.568, 1.287, 24.568], [4.432, 1.257, 20.94], [3.011, 4.786, 24.507], [9.63, 1.286, 23.041], [6.099, 7.252, 15.933], [5.819, 8.29, 24.569], [5.492, 3.035, 22.75], [9.338, 8.606, 20.716], [4.322, 7.997, 16.994], [9.697, 9.063, 18.044], [3.352, 3.018, 20.36], [2.969, 6.538, 22.552], [0.857, 3.716, 18.165], [5.495, 6.538, 22.754], [4.378, 1.286, 23.041], [0.569, 4.789, 24.566], [2.156, 10.21, 17.045], [8.218, 10.037, 22.557], [6.966, 10.036, 24.141], [9.628, 4.787, 23.041], [8.261, 8.286, 24.514], [2.566, 6.154, 20.421], [0.57, 8.284, 24.567], [1.566, 5.476, 17.305], [8.141, 8.051, 19.179], [6.585, 7.309, 20.258], [8.707, 3.476, 18.812], [10.367, 1.308, 18.419], [4.233, 4.86, 20.926], [8.217, 6.536, 22.558], [0.245, 6.536, 22.747], [5.818, 4.786, 24.565], [6.146, 5.516, 18.477], [5.99, 2.994, 19.643], [4.381, 4.786, 23.036], [5.816, 1.286, 24.567], [2.964, 3.032, 22.554], [3.009, 1.288, 24.516], [8.706, 6.19, 18.95], [8.214, 3.04, 22.557], [6.579, 8.316, 17.841], [5.497, 10.037, 22.748], [9.099, 6.764, 14.004], [7.337, 4.881, 20.43], [5.069, 3.905, 17.287], [4.44, 10.204, 16.631], [10.425, 9.464, 12.467], [3.779, 1.522, 15.241], [3.649, 10.321, 13.259], [3.174, 6.081, 14.076], [9.829, 0.758, 13.685], [8.342, 1.594, 17.148], [9.705, 1.506, 20.953], [1.601, 2.086, 16.731], [5.034, 5.592, 15.933], [4.483, 10.117, 19.022], [1.25, 6.856, 18.968], [10.288, 5.174, 16.306], [1.325, 9.492, 19.653], [7.822, 0.157, 19.319], [7.275, 10.314, 12.798], [1.933, 1.499, 20.354], [5.926, 1.285, 17.53], [3.508, 5.785, 18.598]]}, "structure_after_r2SCAN": {"cell_angstrom": [10.5, 10.5, 30.0], "elements": "O O O Si O O Si Si O O O O O O Si O O Si Si O O O Si O O Si Si Si Si O O O Si Si O O O O O O O O O Si O Si O O O O O O Si Si Si O Si O Si O Si O O Si O Si Si O O O O O O O Hf O O O Hf O O O Hf O O O O Hf Hf Hf O Hf Hf Hf O Hf Hf O Hf O Hf Hf O O O Hf Hf O O O O O Hf O O O Hf O O O Hf Hf O Hf O Hf Hf O O O O O O O O O Hf O O O O O O O Ba Th Th Th O O O Ba Th Th O Th O O O O O O O O O O", "tags": "0010101110110011100001100000111101010111100011001100110001111111000011002121222112111212221121211121112122122111121222122221211111122211222212121111111111111111111111", "positions_angstrom": [[1.993, 1.491, 9.026], [4.124, 2.274, 7.629], [0.906, 8.359, 10.131], [9.264, 4.665, 6.104], [8.667, 8.765, 10.135], [5.684, 2.677, 5.597], [4.812, 10.205, 9.698], [4.327, 2.518, 11.063], [8.088, 0.454, 10.631], [8.797, 4.752, 7.659], [4.624, 8.094, 12.518], [0.85, 5.728, 9.785], [2.145, 7.383, 8.089], [10.11, 0.345, 8.781], [6.338, 4.716, 10.921], [7.256, 0.695, 14.96], [3.46, 3.375, 9.982], [0.971, 0.713, 8.018], [4.201, 2.12, 6.023], [4.209, 0.537, 5.661], [8.827, 8.846, 6.114], [3.504, 2.189, 12.436], [8.75, 10.198, 9.347], [0.707, 1.694, 6.736], [6.186, 9.282, 6.094], [2.077, 8.446, 6.856], [9.853, 7.606, 6.424], [4.667, 9.713, 6.482], [2.976, 1.283, 13.678], [7.296, 7.85, 11.911], [7.775, 4.788, 11.714], [6.641, 4.633, 9.328], [0.854, 7.152, 9.054], [8.925, 3.64, 11.433], [7.365, 2.613, 7.728], [5.593, 3.413, 11.494], [4.688, 10.034, 8.07], [3.528, 9.645, 10.593], [0.272, 6.788, 12.107], [2.14, 8.411, 12.46], [1.378, 1.29, 13.914], [10.065, 7.369, 8.05], [2.804, 2.816, 5.45], [7.881, 3.848, 8.646], [6.028, 9.361, 10.305], [7.442, 9.39, 11.168], [1.689, 9.894, 7.461], [1.978, 3.761, 7.727], [10.349, 4.304, 11.769], [5.483, 6.03, 11.243], [3.549, 8.567, 6.181], [7.71, 10.076, 8.117], [3.516, 9.181, 12.132], [0.948, 5.412, 11.376], [2.926, 2.761, 8.596], [8.186, 3.61, 5.431], [1.425, 3.113, 6.342], [6.189, 6.53, 13.774], [7.128, 9.723, 14.293], [8.557, 9.043, 14.574], [5.92, 7.152, 12.317], [8.786, 2.471, 12.498], [4.872, 1.243, 10.225], [0.691, 8.326, 11.715], [9.304, 6.249, 5.688], [7.235, 2.443, 6.106], [7.643, 9.903, 6.507], [7.726, 0.898, 5.815], [8.801, 3.273, 9.861], [2.345, 5.132, 12.0], [0.268, 4.088, 5.771], [0.856, 7.983, 5.873], [7.803, 4.534, 24.277], [3.328, 7.771, 20.264], [1.259, 2.781, 23.901], [6.999, 3.338, 16.328], [7.801, 1.035, 24.273], [-0.213, 9.782, 22.516], [9.174, 8.031, 22.802], [9.062, 4.328, 20.721], [5.823, 8.972, 14.95], [-0.215, 2.783, 22.514], [2.587, 9.973, 20.181], [3.14, 2.36, 18.159], [2.303, 4.015, 16.057], [2.51, 9.789, 22.318], [7.614, 6.358, 16.098], [1.26, 9.782, 23.904], [1.26, 6.281, 23.897], [6.51, 6.282, 23.905], [9.766, 1.612, 15.585], [10.092, 2.877, 19.748], [3.926, 8.034, 22.8], [9.534, 10.11, 19.704], [2.554, 8.034, 24.27], [5.606, 0.736, 19.305], [4.655, 7.042, 18.651], [1.3, 4.08, 20.269], [6.506, 2.781, 23.902], [1.061, 7.029, 16.098], [0.686, 8.367, 17.527], [8.249, 4.757, 17.054], [0.111, 1.033, 24.33], [4.013, 1.007, 20.7], [2.554, 4.531, 24.268], [9.173, 1.032, 22.802], [5.823, 6.965, 15.725], [5.362, 8.036, 24.33], [5.036, 2.781, 22.512], [8.922, 8.324, 20.506], [3.984, 7.714, 16.654], [9.289, 8.811, 17.836], [2.922, 2.778, 20.124], [2.512, 6.284, 22.314], [0.483, 3.483, 17.974], [5.038, 6.284, 22.515], [3.921, 1.031, 22.802], [0.113, 4.535, 24.327], [1.844, 9.966, 16.805], [7.761, 9.782, 22.319], [6.509, 9.782, 23.902], [9.172, 4.532, 22.802], [7.804, 8.032, 24.275], [2.138, 5.938, 20.191], [0.113, 8.029, 24.328], [1.16, 5.252, 17.128], [7.748, 7.773, 18.949], [6.169, 6.995, 20.0], [8.351, 3.214, 18.558], [9.99, 1.027, 18.231], [3.813, 4.613, 20.678], [7.76, 6.282, 22.319], [-0.212, 6.282, 22.508], [5.362, 4.532, 24.327], [5.699, 5.25, 18.154], [5.688, 2.706, 19.44], [3.925, 4.532, 22.798], [5.36, 1.032, 24.328], [2.507, 2.778, 22.315], [2.552, 1.034, 24.278], [8.294, 5.908, 18.732], [7.758, 2.786, 22.318], [6.175, 8.088, 17.636], [5.04, 9.783, 22.509], [8.924, 6.513, 13.885], [6.878, 4.598, 20.158], [4.672, 3.586, 16.873], [4.161, 9.933, 16.387], [10.285, 9.454, 12.346], [3.57, 1.543, 15.211], [3.6, 10.294, 13.331], [2.812, 6.15, 14.091], [9.534, 0.708, 13.464], [7.999, 1.351, 16.984], [9.276, 1.252, 20.733], [1.263, 1.856, 16.579], [4.749, 5.296, 15.565], [4.097, 9.842, 18.769], [0.814, 6.645, 18.74], [9.916, 4.884, 16.081], [0.928, 9.245, 19.425], [7.424, -0.118, 19.125], [7.138, 10.123, 12.701], [1.522, 1.263, 20.106], [5.592, 0.998, 17.324], [3.07, 5.625, 18.377]]}, "run_times": ["melt and quench of 2 cells with the learned potential PET-MAD, 64 runs (166 atoms): 2,287 to 4,981 s each on 4 vCPUs (AMD EPYC, Intel Xeon).", "r²SCAN relaxation, 128 runs (166 atoms): 161 to 1,592 s each on 16 vCPUs (AMD EPYC, Intel Xeon).", "HSE06 single point, 4 runs (166 atoms): 442 to 631 s each on 16 vCPUs (AMD EPYC)."]}